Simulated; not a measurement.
{"formula": "HgIn2S4", "space_group": "Fd-3m", "property": "the gap and the moments in a hybrid functional", "method": {"name": "a hybrid functional, starting from the crystal as relaxed in r²SCAN", "program": "dft", "settings": {"hybrid": "B3LYP"}, "run_in": "B3LYP", "as_run": ["The DFT code calculated the crystal as relaxed in r²SCAN, with no atom moved, in B3LYP, which has 20% exact exchange at every range, with parameters fitted to molecules."], "in_general": "Bands and any moments are made self-consistent in the hybrid from the ground state's magnetic order, with atoms held and without spin–orbit coupling. The less a crystal screens, the more exact exchange it needs. In our tests against 125 nonmagnetic solids' measured gaps, HSE06 was mostly nearer where PBE0 gave under 5 eV, which averaged 0.5 too wide. PBE0 was nearer above. Beyond 6.5 eV both fell short. The DFT code gives the levels and the moments, and our own scripts find the band edges among them."}, "notes": ["The DFT code calculated the crystal as relaxed in r²SCAN, with no atom moved, in B3LYP, which has 20% exact exchange at every range, with parameters fitted to molecules."], "values": {"band_gap_by_B3LYP_in_eV": 1.61}, "structure": {"origin_choice": 2, "cell": {"a": 10.943}, "sites": [["Hg", "8a", 0.125, 0.125, 0.125], ["In", "16d", 0.5, 0.5, 0.5], ["S", "32e", 0.2601, 0.2601, 0.2601]], "relaxed_in": "r²SCAN", "starting_structure": "a measured one from the Crystallography Open Database"}, "notes_on_the_results": {"notes": ["Band gap (B3LYP): 1.61 eV, indirect, from a point near k = (0.56, 0.56, 0) to Γ. The least direct gap is 1.88 eV, at Γ. r²SCAN's own gap is 0.93 eV, and its least direct gap is 1.20 eV. Here k is in the reciprocal axes of the conventional cell."]}, "run_times": {"this_calculation": ["B3LYP single point (14 atoms, 4×4×4 k-mesh): 32 s on 16 vCPUs (AMD EPYC).", "B3LYP single point with band energies (14 atoms, 4×4×4 k-mesh, bands at 1 k-point): 49 s on 16 vCPUs (Intel Xeon).", "Together these used 22 vCPU-minutes."]}}